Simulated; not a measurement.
{"formula": "PdBi2", "space_group": "C2/m", "property": "surface energy and work function", "of": {"face": "(1 0 0)", "termination": "Bi, with Bi at 1.10 Å and Pd at 1.87 Å beneath it as cut"}, "method": {"name": "r²SCAN on a slab", "program": "dft", "known_error": "In our r²SCAN tests, work functions were 0.2 eV too low on average and up to 0.7 (37 faces of 16 crystals), and five elements' mean surface energies within 21% of measurement; compounds' are untested."}, "notes": ["The surface stress is rough: in our test on one face of a metal, it went from 0.8 to 1.9 N/m with the mesh and the thickness.", "The cut breaks 4.1 Bi–Bi (3.33 Å) bonds per nm², for the two new faces together.", "The slab is bare and stoichiometric. A learned potential (PET-OMat) chose its cut and starting positions, from which r²SCAN relaxed it. A reconstruction may have been missed, and no other thickness was tried.", "The values leave out spin–orbit coupling.", "The remaining notes are on the crystal's structure and ground state.", "A real form can lie above another if it is made at high pressure or temperature. DFT can also misrank two forms, as r²SCAN puts rutile above anatase, and hcp Co above bcc."], "caution": "Some of these results are doubtful; see the notes after them.", "values": {"surface_energy_J_per_m2": 0.31, "work_function_eV": 4.07, "tensile_surface_stress_averaged_over_directions_N_per_m": 0.3, "outer_atoms_move_out_from_slab_middle_A": {"Bi": -0.13}}, "structure": {"cell": {"a": 12.878, "b": 4.298, "c": 5.719, "beta": 103.34}, "sites": [["Pd", "4i", 0.2221, 0, 0.33], ["Bi", "4i", 0.1607, 0, 0.8148], ["Bi", "4i", 0.4269, 0, 0.7054]], "relaxed_in": "r²SCAN", "starting_structure": "a measured one from the Crystallography Open Database", "slab": {"atoms": 18, "thickness_A": 18.8, "surface_cell": {"a": 4.3, "b": 5.72, "gamma": 90.0}}}, "ground_state": {"method": "r²SCAN", "program": "dft", "energy_above_hull_meV_per_atom": 18, "magnetic_order": "none"}, "notes_on_the_results": {"notes": ["The atoms of so soft a crystal can stay where the learned potential left them, with forces under the limit, so the outer atoms' moves are unsure.", "The remaining notes are on the crystal's structure and ground state.", "The crystal lies 18 meV per atom above another structure of this formula, one from Alexandria in space group Fm-3m."]}, "run_times": {"this_property": ["The learned potential PET-OMat, first guess at the structure, which DFT may not use (6 atoms): 8 s on 4 vCPUs (AMD EPYC).", "The learned potential PET-OMat, screening and relaxations of candidate slabs, 3 runs (at most 112 atoms): from 32 s (1 face) to 99 s (14 faces) on 16 vCPUs, summing to 2.8 min.", "r²SCAN relaxation in a fixed cell (18 atoms, 63 k-points, cell with vacuum, 6 steps): 2.8 min on 4 vCPUs (Intel Xeon Platinum 8488C).", "r²SCAN relaxation in a fixed cell, 3 runs (cell with vacuum): from 33 s (18 atoms, 81 k-points, 6 steps) to 64 s (30 atoms, 21 k-points, 7 steps) on 16 vCPUs (AMD EPYC), summing to 2.6 min.", "r²SCAN single point, 5 runs: from 30 s (18 atoms, 130 k-points, cell with vacuum) to 81 s (30 atoms, 50 k-points, cell with vacuum) on 16 vCPUs, summing to 4.6 min.", "r²SCAN single point, 2 runs (6 atoms): 45 s (1,248 k-points) and 85 s (1,430 k-points) on 4 vCPUs.", "Together these used 3.0 vCPU-hours.", "These runs were for 4 cuts of its faces together."]}}